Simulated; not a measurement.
{"material": "amorphous SiO₂/largely crystalline HfO₂ with an oxide layer of 50% Ag and 50% Mg", "family": "dipole layers between amorphous silica and largely crystalline hafnia", "design": {"dopant": "Mg", "codopant": "Ag", "share": 50}, "added_cations_1e14_per_cm2": {"Ag": 3.63, "Mg": 3.63}, "method": "Learned potentials made this structure. NEP89 quenched the two films, and PET-MAD relaxed them, and then, with every mass set to 25 u, melted the middle of the stack at 5000 K, held it at 3200 K for 4.5 ps, cooled it to 1400 K in 9 ps and then to 100 K, and relaxed it. r²SCAN at 500 eV (PAW, Γ point, dipole correction) then relaxed it for up to 12 steps, towards 0.12 eV/Å. Atoms tagged 0 stayed where the potentials put them, and those tagged 2 moved as one body. The undoped stacks' and crystalline oxides' values were calculated beforehand in the DFT code, with the same PAW files. A threshold shift is the vacuum step of a blank, which is the same stack with a layer of HfO₂, less this stack's.", "check_against_measurements": "This method missed its check: for six elements, differences between mean shifts were 0.32 V off, where 0.25 was allowed and predicting no change gives 0.44. That supports a large change's direction, and not its size. The other quantities are unchecked. No measured shift was compared for Ag.", "limits": "There is no silicon channel, gate metal or fixed charge, and the layer was put at the interface by hand. The potentials have no explicit long-range electrostatics. PET-MAD's energies favour large dipoles more than r²SCAN's do, so it probably exaggerates differences between layers. The slab's free faces can set its gap. The melt's height is fixed by an assumed volume for each oxide, which the added thickness mostly repeats.", "note": "This is one small glass. Its step scatters from glass to glass by 0.6 to 1.2 V, depending on the layer, so only the mean of many is a prediction. A state's shares are as the DFT code divides it among the atoms, and another division would give other shares.", "zero_of_the_shifts": "The blank only adds HfO₂ to HfO₂, which should shift nothing, yet its vacuum step lies 0.26 ± 0.05 V from that of the stack with no layer, for an unknown cause. So the zero of these shifts is unsure by about that much, and those from the blank were mostly more negative than the measured ones.", "threshold_shift_of_all_cells_V": {"mean": -0.776, "standard_error": 0.081, "cells": 123, "mean_from_the_stack_with_no_layer": -0.506}, "r2SCAN": {"vacuum_step_hafnia_less_silica_eV": 0.402, "slab_gap_eV": 2.582, "highest_filled_state_shares": {"O": 0.32, "Si": 0.01, "Hf": 0.03, "Mg": 0.01, "Ag": 0.64}, "lowest_empty_state_shares": {"O": 0.48, "Si": 0.11, "Hf": 0.0, "Mg": 0.01, "Ag": 0.4}, "threshold_shift_V": -1.668, "largest_force_left_eV_per_angstrom": 0.091, "dopants": {"Ag": {"effective_coordination_number": 2.44, "oxygen_bond_angstrom": 2.289, "share_of_its_oxygens_on_Si": 0.73, "share_of_its_oxygens_on_Hf": 0.27}, "Mg": {"effective_coordination_number": 4.03, "oxygen_bond_angstrom": 1.984, "share_of_its_oxygens_on_Si": 0.69, "share_of_its_oxygens_on_Hf": 0.54}}, "Si_O_Si_bridges": 42, "oxygens_on_one_Si": 12, "O_O_bonds": 0}, "structure_from_the_learned_potentials": {"cell_angstrom": [10.5, 10.5, 28.0], "elements": "O O Si O O O O O O Si Si O Si Si Si O O O Si O O O Si O O O Si Si O O Si O O O Si O Si O O Si O O O O O Si O Si O Si Si O O Si Si Si O O O O O Si O O O O Si Si O O O O Hf O O Hf Hf O O Hf O O O Hf O O O O O O O O O Hf O O O Hf Hf O O Hf O Hf O O Hf O Hf O Hf O O O Hf O Hf Hf O O O O O Hf Hf O Hf Hf Hf Hf O O O O O O Hf O O O O Hf O O O O O O Mg Ag Ag Mg O Mg O Mg Ag Ag", "tags": "01111011100000101111101111100001011011100010001001100011011011101101010121122121111122211211222211222111122221212111122222112112111111221122222211111111111111", "positions_angstrom": [[4.499, 5.243, 7.877], [2.01, 2.519, 9.417], [6.972, 4.775, 14.245], [7.169, 9.082, 14.116], [3.869, 5.318, 16.812], [5.368, 9.921, 7.707], [0.137, 4.794, 17.253], [9.547, 0.421, 10.21], [0.01, 6.295, 9.838], [0.792, 3.009, 8.527], [7.914, 2.068, 6.253], [8.447, 5.785, 8.386], [2.76, 0.124, 5.513], [0.438, 2.083, 5.742], [9.573, 7.116, 8.782], [2.792, 8.955, 5.099], [2.226, 2.598, 12.591], [10.225, 7.802, 7.542], [1.316, 5.887, 10.668], [6.241, 8.722, 11.593], [0.885, 9.125, 10.786], [0.823, 3.657, 5.358], [2.51, 9.511, 10.84], [6.093, 0.769, 9.701], [3.463, 8.414, 11.578], [7.801, 2.425, 10.728], [0.89, 3.379, 12.309], [3.788, 9.513, 7.9], [1.086, 4.467, 7.808], [6.609, 2.054, 5.248], [2.963, 7.455, 5.93], [2.671, 6.06, 9.79], [4.731, 3.863, 5.623], [5.168, 2.25, 11.542], [4.228, 5.809, 9.388], [4.02, 1.155, 5.094], [5.144, 4.989, 12.083], [1.33, 6.612, 12.135], [6.981, 0.564, 12.31], [8.201, 5.135, 6.929], [9.337, 1.757, 5.5], [6.716, 5.608, 6.36], [10.123, 2.418, 11.939], [8.079, 3.522, 6.957], [2.84, 0.066, 7.132], [6.01, 0.874, 8.122], [4.836, 4.71, 10.488], [5.057, 2.26, 5.78], [9.622, 5.495, 6.159], [9.387, 1.999, 10.556], [6.49, 1.495, 11.073], [3.342, 8.028, 7.407], [1.396, 0.926, 5.052], [5.08, 5.308, 6.348], [1.123, 6.031, 13.643], [7.325, 9.462, 12.591], [7.493, 1.018, 7.444], [2.519, 5.902, 14.442], [6.686, 6.254, 14.72], [1.676, 6.366, 5.947], [1.104, 4.343, 11.032], [4.94, 7.81, 11.31], [9.851, 2.936, 9.317], [4.261, 6.503, 5.549], [3.209, 9.645, 9.387], [6.704, 4.604, 12.567], [0.707, 5.04, 6.296], [9.747, 9.368, 10.742], [0.707, 1.94, 7.324], [8.368, 4.078, 14.654], [5.08, 1.998, 7.393], [5.021, 7.194, 9.775], [8.928, 4.721, 21.409], [3.167, 0.466, 16.886], [6.513, 7.183, 17.549], [3.676, 2.134, 22.514], [7.176, 2.135, 22.516], [4.249, 4.178, 13.135], [5.425, 6.083, 22.889], [4.957, 0.187, 16.053], [1.864, 10.052, 19.325], [7.555, 4.591, 17.267], [0.001, 6.636, 14.605], [3.571, 4.378, 15.12], [0.172, 8.858, 21.133], [8.929, 3.279, 22.938], [3.676, 8.857, 21.13], [1.871, 4.845, 19.311], [9.142, 7.292, 18.673], [3.68, 6.135, 20.93], [8.372, 2.085, 18.225], [1.298, 0.252, 14.573], [7.17, 8.856, 21.131], [8.92, 9.97, 21.416], [7.174, 6.137, 20.93], [8.921, 0.835, 22.888], [4.676, 8.709, 15.661], [0.252, 6.112, 18.757], [5.424, 9.973, 21.419], [7.18, 3.607, 21.122], [1.925, 3.276, 22.932], [0.118, 9.26, 18.584], [5.948, 3.643, 14.953], [7.685, 2.937, 16.398], [9.142, 4.687, 19.341], [0.176, 6.137, 20.929], [5.428, 4.723, 21.407], [5.425, 0.838, 22.895], [0.173, 7.38, 22.519], [8.802, 9.99, 19.259], [3.674, 7.381, 22.519], [0.538, 4.432, 13.531], [8.92, 8.525, 22.943], [5.606, 5.016, 19.318], [10.167, 3.099, 18.322], [0.12, 10.245, 16.964], [7.412, 5.975, 18.727], [0.174, 2.134, 22.512], [1.924, 6.081, 22.885], [3.678, 3.605, 21.12], [1.924, 0.834, 22.886], [0.172, 0.886, 20.929], [8.9, 9.262, 12.129], [7.165, 0.42, 18.483], [7.171, 7.381, 22.52], [6.861, 9.777, 16.822], [1.194, 1.327, 16.209], [1.924, 9.968, 21.414], [6.495, 8.004, 15.77], [3.785, 4.663, 18.644], [2.357, 2.944, 15.493], [5.23, 0.078, 19.05], [4.49, 0.969, 14.327], [1.235, 7.652, 18.024], [3.682, 0.886, 20.931], [1.924, 8.524, 22.941], [3.304, 0.993, 18.848], [6.212, 1.65, 16.836], [7.172, 0.887, 20.932], [0.176, 3.606, 21.118], [5.421, 8.528, 22.948], [1.928, 4.72, 21.407], [8.924, 6.083, 22.887], [5.427, 3.281, 22.934], [2.757, 0.373, 11.591], [9.906, 2.583, 16.266], [8.977, 8.298, 9.778], [3.966, 2.78, 18.424], [2.678, 0.884, 13.45], [0.508, 8.757, 14.763], [2.803, 7.766, 16.466], [10.117, 4.626, 15.374], [1.312, 2.008, 18.255], [5.31, 2.443, 13.463], [4.99, 6.561, 12.334], [3.181, 2.157, 10.864], [7.99, 4.818, 10.431], [0.381, 9.864, 7.693]]}, "structure_after_r2SCAN": {"cell_angstrom": [10.5, 10.5, 28.0], "elements": "O O Si O O O O O O Si Si O Si Si Si O O O Si O O O Si O O O Si Si O O Si O O O Si O Si O O Si O O O O O Si O Si O Si Si O O Si Si Si O O O O O Si O O O O Si Si O O O O Hf O O Hf Hf O O Hf O O O Hf O O O O O O O O O Hf O O O Hf Hf O O Hf O Hf O O Hf O Hf O Hf O O O Hf O Hf Hf O O O O O Hf Hf O Hf Hf Hf Hf O O O O O O Hf O O O O Hf O O O O O O Mg Ag Ag Mg O Mg O Mg Ag Ag", "tags": "01111011100000101111101111100001011011100010001001100011011011101101010121122121111122211211222211222111122221212111122222112112111111221122222211111111111111", "positions_angstrom": [[4.499, 5.243, 7.877], [2.009, 2.528, 9.413], [6.8, 4.931, 14.287], [7.103, 9.165, 14.119], [3.567, 5.46, 16.805], [5.368, 9.921, 7.707], [-0.152, 4.989, 17.237], [9.445, 0.448, 10.206], [0.115, 6.415, 9.642], [0.792, 3.009, 8.527], [7.914, 2.068, 6.253], [8.447, 5.785, 8.386], [2.76, 0.124, 5.513], [0.438, 2.083, 5.742], [9.532, 7.175, 8.719], [2.792, 8.955, 5.099], [2.091, 2.66, 12.554], [10.042, 7.915, 7.429], [1.285, 5.925, 10.604], [6.19, 8.767, 11.589], [0.836, 9.205, 10.74], [0.823, 3.657, 5.358], [2.464, 9.57, 10.827], [6.041, 0.797, 9.7], [3.406, 8.455, 11.543], [7.721, 2.483, 10.663], [0.766, 3.457, 12.264], [3.788, 9.513, 7.9], [1.086, 4.467, 7.808], [6.609, 2.054, 5.248], [2.963, 7.455, 5.93], [2.696, 6.029, 9.805], [4.731, 3.863, 5.623], [5.121, 2.273, 11.566], [4.244, 5.832, 9.385], [4.02, 1.155, 5.094], [5.056, 5.042, 12.086], [1.218, 6.673, 12.05], [6.989, 0.598, 12.273], [8.201, 5.135, 6.929], [9.337, 1.757, 5.5], [6.716, 5.608, 6.36], [10.009, 2.478, 11.905], [8.079, 3.522, 6.957], [2.84, 0.066, 7.132], [6.01, 0.874, 8.122], [4.899, 4.75, 10.464], [5.057, 2.26, 5.78], [9.622, 5.495, 6.159], [9.304, 2.037, 10.52], [6.44, 1.531, 11.075], [3.342, 8.028, 7.407], [1.396, 0.926, 5.052], [5.08, 5.308, 6.348], [1.008, 6.11, 13.569], [7.284, 9.499, 12.591], [7.493, 1.018, 7.444], [2.412, 5.963, 14.329], [6.495, 6.414, 14.723], [1.676, 6.366, 5.947], [0.973, 4.393, 10.955], [4.889, 7.864, 11.288], [9.829, 2.92, 9.268], [4.261, 6.503, 5.549], [3.189, 9.687, 9.377], [6.596, 4.687, 12.609], [0.707, 5.04, 6.296], [9.692, 9.403, 10.736], [0.707, 1.94, 7.324], [8.191, 4.235, 14.701], [5.08, 1.998, 7.393], [5.0, 7.244, 9.748], [8.61, 4.904, 21.39], [2.886, 0.628, 16.883], [6.193, 7.322, 17.524], [3.358, 2.318, 22.495], [6.858, 2.318, 22.497], [4.1, 4.234, 13.071], [5.108, 6.267, 22.87], [4.715, 0.345, 16.137], [1.553, 10.231, 19.308], [7.242, 4.743, 17.27], [-0.104, 6.745, 14.521], [3.418, 4.474, 15.124], [-0.146, 9.041, 21.114], [8.611, 3.462, 22.919], [3.358, 9.04, 21.111], [1.52, 4.967, 19.285], [8.833, 7.479, 18.629], [3.362, 6.318, 20.912], [8.165, 2.275, 18.242], [1.094, 0.393, 14.561], [6.853, 9.039, 21.112], [8.603, 10.153, 21.397], [6.856, 6.32, 20.912], [8.604, 1.018, 22.87], [4.458, 8.886, 15.623], [-0.065, 6.306, 18.744], [5.106, 10.157, 21.4], [6.863, 3.79, 21.104], [1.607, 3.46, 22.913], [-0.182, 9.435, 18.57], [5.744, 3.812, 14.966], [7.488, 3.097, 16.423], [8.844, 4.876, 19.322], [-0.141, 6.321, 20.91], [5.111, 4.906, 21.388], [5.107, 1.022, 22.876], [-0.145, 7.564, 22.5], [8.506, 10.17, 19.247], [3.357, 7.564, 22.5], [0.377, 4.528, 13.451], [8.602, 8.708, 22.924], [5.283, 5.201, 19.301], [9.958, 3.302, 18.347], [-0.161, 10.415, 16.948], [7.09, 6.129, 18.716], [-0.143, 2.317, 22.494], [1.606, 6.265, 22.866], [3.361, 3.789, 21.102], [1.607, 1.018, 22.867], [-0.146, 1.07, 20.911], [8.851, 9.252, 12.119], [6.894, 0.638, 18.502], [6.853, 7.564, 22.501], [6.617, 9.928, 16.849], [0.948, 1.47, 16.202], [1.606, 10.152, 21.395], [6.276, 8.182, 15.778], [3.462, 4.829, 18.642], [2.131, 3.099, 15.469], [4.929, 0.282, 18.973], [4.318, 1.127, 14.386], [0.956, 7.826, 18.019], [3.364, 1.07, 20.913], [1.606, 8.707, 22.923], [2.989, 1.186, 18.844], [6.01, 1.811, 16.83], [6.854, 1.07, 20.914], [-0.141, 3.79, 21.1], [5.104, 8.711, 22.929], [1.61, 4.904, 21.388], [8.607, 6.267, 22.868], [5.109, 3.464, 22.915], [2.707, 0.411, 11.616], [9.712, 2.744, 16.279], [8.95, 8.312, 9.766], [3.694, 2.96, 18.392], [2.53, 0.971, 13.476], [0.404, 8.858, 14.751], [2.615, 8.007, 16.575], [9.982, 4.735, 15.344], [1.077, 2.172, 18.246], [5.177, 2.552, 13.488], [4.892, 6.614, 12.299], [3.129, 2.192, 10.902], [7.698, 4.867, 10.374], [0.232, 9.941, 7.633]]}, "run_times": ["melt and quench of 2 cells with the learned potential PET-MAD, 64 runs (158 atoms): 2,712 to 5,168 s each on 4 vCPUs (AMD EPYC, Intel Xeon).", "r²SCAN relaxation, 124 runs (158 atoms): 103 to 993 s each on 16 vCPUs (AMD EPYC, Intel Xeon).", "HSE06 single point, 3 runs (158 atoms): 887 to 1,082 s each on 16 vCPUs (Intel Xeon)."]}